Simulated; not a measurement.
{"formula": "Mn2V2O7", "space_group": "P-1", "property": "orbital make-up of the electronic states", "method": {"name": "r²SCAN+U (U = 1.7 eV on Mn and 1 eV on V), with Löwdin's projections of the states", "program": "our DFT code", "known_error": "In our tests on eleven compounds of Cr to Ni, VASP's U, which acts on other orbitals than our DFT code's, gave the d states 1 to 9 points more of the valence edge, in one made the lowest empty state another band's, and moved the d states' centre up by up to 0.4 eV and the anion's p down by up to 0.6 in the five where those were compared, while another choice of orbitals often changes a share by 10 to 60% of itself."}, "notes": ["Our DFT code projects the states on free atoms' orbitals, made orthogonal by Löwdin's method, and our own script averages over energy, so counts and shares are approximate.", "A shell's centre is the mean energy of the middle 80% of its filled states, over all its element's atoms, and its marks are the means around their 10% and 90% points. Its count includes its share of the bonds, so a formally empty shell has one too.", "What a shell has below the lowest energy that is counted, as in the 2s bands of N, O and F, is left out, so its count can be short.", "Energies are from the valence-band top, and states are counted down to −12 eV. A shell may have gaps between its marks, so its centre is a mean and needn't be a level. Weight in a distant band can pull a mark far out, and the centre too.", "The U lowers the filled states of the shell that it acts on and raises the empty ones, so these figures depend on its size.", "The shares of the highest filled and the lowest empty state are means over any states that are degenerate with them. Those within 0.3 eV can differ, since a flatter band nearby can outweigh that state.", "The rest of the states lies in shells that aren't named, such as most elements' outer s, or in no orbital, as between the atoms. Most metals' empty p shells aren't projected on, so their neighbours' counts and shares take in part of that weight.", "The remaining notes are on the crystal's structure and ground state.", "In our tests on oxides of divalent Mn or Ni, the gap in r²SCAN with a U was mostly too narrow, by up to 1.8 eV.", "r²SCAN+U can choose the wrong magnetic order, or give one to a crystal that really has none."], "caution": "The crystal's structure or ground state is in some doubt; see the notes after the results.", "values": {"filled_shells": {"Mn 3d": {"electrons_per_atom": 5.1, "centre_eV": -2.76, "lower_mark_eV": -5.3, "upper_mark_eV": -0.8}, "V 3d": {"electrons_per_atom": 2.9, "centre_eV": -4.82, "lower_mark_eV": -6.1, "upper_mark_eV": -2.2}, "O 2p": {"electrons_per_atom": 4.9, "centre_eV": -4.01, "lower_mark_eV": -5.9, "upper_mark_eV": -2.0}}, "shares_within_0.3_eV_of_the_valence_band_top_percent": {"Mn 3d": 47, "O 2p": 42, "V 3d": 8, "the rest": 3}, "shares_within_0.3_eV_of_the_conduction_band_bottom_percent": {"V 3d": 69, "O 2p": 22, "Mn 3d": 2, "the rest": 6}, "shares_of_the_highest_filled_state_percent": {"Mn 3d": 46, "O 2p": 45, "V 3d": 5, "the rest": 3}, "shares_of_the_lowest_empty_state_percent": {"V 3d": 71, "O 2p": 19, "Mn 3d": 2, "the rest": 8}, "other_spins_edge_below_the_valence_band_top_eV": 2.02, "other_spins_edge_above_the_conduction_band_bottom_eV": 0.36, "top_and_bottom_have_opposite_spins": false}, "structure": {"cell": {"a": 6.876, "b": 7.95, "c": 10.893, "alpha": 86.99, "beta": 71.82, "gamma": 83.56}, "sites": [["Mn", "2i", 0.0826, 0.1377, 0.0796], ["Mn", "2i", 0.1032, 0.1142, 0.5839], ["Mn", "2i", 0.4037, 0.4064, 0.4052], ["Mn", "2i", 0.4153, 0.4075, 0.9013], ["V", "2i", 0.0552, 0.5997, 0.149], ["V", "2i", 0.0744, 0.7134, 0.6379], ["V", "2i", 0.4318, 0.8326, 0.3686], ["V", "2i", 0.4342, 0.8479, 0.8709], ["O", "2i", 0.0053, 0.3913, 0.2052], ["O", "2i", 0.0274, 0.72, 0.2732], ["O", "2i", 0.0592, 0.9039, 0.7141], ["O", "2i", 0.1198, 0.33, 0.9304], ["O", "2i", 0.1217, 0.3062, 0.4228], ["O", "2i", 0.181, 0.8902, 0.465], ["O", "2i", 0.1883, 0.9136, 0.963], ["O", "2i", 0.3008, 0.591, 0.5617], ["O", "2i", 0.3077, 0.5816, 0.0536], ["O", "2i", 0.3961, 0.1812, 0.0433], ["O", "2i", 0.4025, 0.1815, 0.5429], ["O", "2i", 0.4464, 0.6706, 0.7883], ["O", "2i", 0.4535, 0.647, 0.2935], ["O", "2i", 0.4888, 0.9893, 0.2482]], "relaxed_in": "r²SCAN+U (U = 1.7 eV on Mn and 1 eV on V)", "starting_structure": "a calculated one from the Materials Project"}, "ground_state": {"method": "r²SCAN+U", "program": "our DFT code", "energy_above_hull_meV_per_atom": 0, "magnetic_order": "ferromagnetic", "kind_of_order_is_decided_in_this_method": false}, "notes_on_the_results": {"notes": ["The remaining notes are on the crystal's structure and ground state.", "The magnetic order is undecided, since the lowest states are too close to rank with confidence.", "The gap depends on the order: in r²SCAN+U and on the same k-points, another state, with opposed spins and no net moment, has a gap that is 0.23 eV wider."]}, "run_times": {"this_property": ["Our DFT code, r²SCAN+U single point with density of states (44 atoms, 48 k-points, 378-point k-mesh for the density of states, spin-polarised): 9.4 min on 16 vCPUs (AMD EPYC)."]}}